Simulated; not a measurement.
{"formula": "MnNiSb", "space_group": "F-43m", "property": "surface energy and work function", "of": {"face": "(1 1 0)", "termination": "MnNiSb, with MnNiSb at 2.08 Å beneath it as cut"}, "method": {"name": "r²SCAN on a slab", "program": "dft", "known_error": "In our r²SCAN tests on four faces of Fe and Ni, work functions were 0.25 to 1.0 eV too low, and Fe's mean surface energy matched measurement; other magnets' are untested."}, "notes": ["The slab was started in the crystal's magnetic order, and no other was tried at the face.", "The surface stress is rough: in our test on one face of a metal, it went from 0.8 to 1.9 N/m with the mesh and the thickness.", "The moments are sizes, for each element's outermost atoms, however deep those lie. Each is within a sphere whose radius is about 0.4 of its atom's shortest bond, so a change in that bond at the face changes the value by that alone.", "The cut breaks 16.3 Mn–Sb (2.94 Å), 8.2 Mn–Ni (2.55 Å) and 8.2 Ni–Sb (2.55 Å) bonds per nm², for the two new faces together.", "The slab is bare and stoichiometric. A learned potential (PET-OMat) chose its cut and starting positions, from which r²SCAN relaxed it. A reconstruction may have been missed, and no other thickness was tried.", "The values leave out spin–orbit coupling.", "The remaining notes are on the crystal's structure and ground state.", "r²SCAN can give a metal moments that are too large, or that the real one lacks, and can choose the wrong order.", "r²SCAN's large moments on Mn made several metals' volumes over 5% too large in our tests."], "caution": "The crystal's structure or ground state is in some doubt; see the notes after the results.", "structure": {"cell": {"a": 5.89}, "sites": [["Mn", "4a", 0, 0, 0], ["Ni", "4c", 0.25, 0.25, 0.25], ["Sb", "4b", 0.5, 0.5, 0.5]], "relaxed_in": "r²SCAN", "starting_structure": "a measured one from the Crystallography Open Database", "slab": {"atoms": 15, "thickness_A": 10.4, "surface_cell": {"a": 4.16, "b": 5.89, "gamma": 90.0}}}, "values": {"surface_energy_J_per_m2": 1.31, "work_function_eV": 4.54, "tensile_surface_stress_averaged_over_directions_N_per_m": 1.1, "outer_atoms_move_out_from_slab_middle_A": {"Mn": -0.08, "Ni": -0.14, "Sb": 0.1}, "moment_within_spheres_of_topmost_atoms_μB": {"Mn": 4.03}, "their_moment_within_spheres_in_the_crystal_μB": {"Mn": 3.88}}, "ground_state": {"method": "r²SCAN", "program": "dft", "energy_above_hull_meV_per_atom": 0, "magnetic_order": "ferromagnetic"}, "notes_on_the_results": {"notes": ["The remaining notes are on the crystal's structure and ground state.", "Learned potentials relaxed some other structures of this formula and put them higher, and DFT didn't calculate them, so one may still be lower."]}, "run_times": {"this_property": ["The learned potential PET-OMat, first guess at the structure, which DFT may not use (3 atoms): 9 s on 4 vCPUs (AMD EPYC).", "The learned potential PET-OMat, screening and relaxations of candidate slabs, 3 runs (at most 96 atoms): from 16 s (1 face) to 69 s (7 faces) on 16 vCPUs (AMD EPYC), summing to 1.8 min.", "r²SCAN relaxation in a fixed cell, 2 runs (spin-polarised, cell with vacuum): 21 s (12 atoms, 81 k-points, 4 steps) and 97 s (15 atoms, 63 k-points, 5 steps) on 16 vCPUs.", "r²SCAN relaxation in a fixed cell (12 atoms, 81 k-points, spin-polarised, cell with vacuum, 4 steps): 90 s on 4 vCPUs (Intel Xeon Platinum 8488C).", "r²SCAN single point, 2 runs (spin-polarised, cell with vacuum): 41 s (12 atoms, 169 k-points) and 89 s (15 atoms, 130 k-points) on 16 vCPUs (Intel Xeon).", "r²SCAN single point, 4 runs (spin-polarised): from 52 s (3 atoms, 3,887 k-points) to 2.7 min (3 atoms, 4,160 k-points) on 4 vCPUs, summing to 6.2 min.", "r²SCAN relaxation in a fixed cell, 2 runs (24 atoms, spin-polarised, cell with vacuum, 5 steps): 66 s (49 k-points) and 1.8 min (45 k-points) on 16 vCPUs (Intel Xeon).", "r²SCAN single point, 4 runs (spin-polarised): from 75 s (24 atoms, 100 k-points, cell with vacuum) to 2.1 min (24 atoms, 91 k-points, cell with vacuum) on 16 vCPUs (Intel Xeon), summing to 6.7 min.", "Together these used 4.6 vCPU-hours.", "These runs were for 5 cuts of its faces together."]}}